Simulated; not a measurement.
{"formula": "Nb3Sb2S6", "space_group": "P6_3/mcm", "property": "Mössbauer parameters", "of": {"nucleus": "121Sb"}, "method": {"name": "r²SCAN", "program": "dft", "known_error": "In our tests its isomer shifts missed 16 measured ones by 0.5 mm/s on average, and its quadrupole couplings missed 83 measured ones of various elements, three of them Sb's, by 10% in the median."}, "notes": ["The parameters are for atoms at rest. Velocities are for the γ ray of 37.13 keV. The coupling is eQVzz, for the ground level's tabulated quadrupole moment Q of −543 mb (Stone, IAEA, INDC(NDS)-0833, 2021).", "The isomer shift is against InSb, from the density at the nucleus by a straight line that is fitted to the measured shifts of 16 sites. In our tests that line put InSb itself at +0.47 mm/s, and not at zero. How well it ranks similar crystals hasn't been tested.", "Spin–orbit coupling is left out, which can move the gradients at and beside Sb. In our tests it moved some heavy elements' by next to nothing, and Bi's in Bi₂Se₃ by over half."], "values": {"sites": {"Sb": {"isomer_shift_mm_per_s": -5.19, "quadrupole_coupling_mm_per_s": -12.66, "Vzz_1e21_V_per_m2": 28.9, "asymmetry": 0, "Vzz_axis": "along c (towards a neighbouring S)"}}}, "structure": {"cell": {"a": 5.748, "c": 17.086}, "sites": [["Nb", "6g", 0.3263, 0, 0.25], ["Sb", "4d", "1/3", "2/3", 0], ["S", "4e", 0, 0, 0.1566], ["S", "8h", "1/3", "2/3", 0.1598]], "relaxed_in": "r²SCAN", "starting_structure": "a guess, made by putting other elements into another crystal's structure, and relaxing or resizing it with learned potentials"}, "ground_state": {"method": "r²SCAN", "program": "dft", "energy_above_hull_meV_per_atom": 20, "magnetic_order": "none"}, "notes_on_the_results": {"notes": ["By Löwdin's projections, Sb's valence shell holds 1.90 s and 2.80 p electrons, of which the p orbital along the axis of Vzz holds 0.71 electrons, and the two across it 1.04 each on average. These counts move charge from anions to cations, so they compare only between sites with like neighbours, and to about 0.03 electron. In our tests such counts followed large changes of a gradient, but not always those of about 10%. In a few test crystals an s electron was worth about −19 mm/s of shift, and a p electron +1."]}, "run_times": {"this_property": ["r²SCAN single point with electric field gradients, 2 runs (22 atoms): 9 s (484 k-points) and 13 s (243 k-points) on 16 vCPUs.", "r²SCAN single point (22 atoms, 243 k-points): 15 s on 16 vCPUs (Intel Xeon).", "Together these used 9.9 vCPU-minutes."]}}